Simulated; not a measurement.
{"formula": "Na6FeBr6Cl2", "space_group": "Fm-3m", "property": "altermagnetism and spin splitting", "method": {"name": "r²SCAN+U+rVV10 (U = 2.5 eV on Fe)", "program": "dft", "known_error": "Its classing of a given order agreed with a second analysis for all 137 antiferromagnets in our tests, so it is as sure as the calculated order and structure."}, "notes": ["The remaining notes are on the crystal's structure and ground state.", "In our tests on five chlorides and bromides, the gap in r²SCAN with a U was up to 1.5 eV too narrow.", "r²SCAN+U+rVV10 can choose the wrong magnetic order, or give one to a crystal that really has none."], "values": {"is_altermagnet": false, "largest_spin_moment_within_a_sphere_μB": 3.67}, "structure": {"cell": {"a": 11.507}, "sites": [["Na", "24d", 0, 0.25, 0.25], ["Fe", "4a", 0, 0, 0], ["Br", "24e", 0.2325, 0, 0], ["Cl", "8c", 0.25, 0.25, 0.25]], "relaxed_in": "r²SCAN+U+rVV10 (U = 2.5 eV on Fe)", "starting_structure": "a calculated one, made by putting other elements into a structure from the Materials Project or the Crystallography Open Database and relaxing it with the learned potential PET-OMat"}, "ground_state": {"method": "r²SCAN+U+rVV10", "program": "dft", "energy_above_hull_meV_per_atom": 14, "magnetic_order": "antiferromagnetic"}, "notes_on_the_results": {"notes": ["In the calculated order, spins are opposed in all of the Fe–Fe pairs at 8.12 Å and in 3/5 at 8.14 Å. The real crystal's pattern can be another.", "It isn't an altermagnet, since a translation takes one spin's atoms to the other's, which makes the two spins' bands the same at every k-point. None of the orders that were searched is one.", "The remaining notes are on the crystal's structure and ground state.", "The spins lie 8.1 Å or more apart and hardly couple, so they would be paramagnetic at all but the lowest temperatures."]}}